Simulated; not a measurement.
{"material": "amorphous Ta₉₀Si₁₀ oxide", "nominal_atomic_percent": {"O": 71.01, "Si": 2.9, "Ta": 26.09}, "how_its_cells_were_made": "The learned potential PET-MAD-S 1.6 cooled 6 melts of about 100 atoms (starting temperature 4200 to 4500 K) at 92 to 98 K/ps, with its pressure corrected to DFT's, to 45% of their starting temperature, and then to 300 K in a few ps. VASP, in r²SCAN+rVV10 without spin, then relaxed each glass's atoms and volume at 0 K. Springs kept the hot anions from pairing. So fast a quench leaves more disorder than a real glass has, and the composition may really crystallise or unmix.", "cell": "Number 3 of 6. One cell's values scatter about the glass's.", "atoms_in_the_cell": {"O": 71, "Si": 3, "Ta": 26}, "structure": {"method": "A learned potential's quench, last relaxed in r²SCAN+rVV10 by our DFT code.", "cubic_cell_side_angstrom": 11.216, "positions_angstrom": {"O": [[9.64, 8.29, 10.84], [3.15, 6.66, 9.17], [1.11, 7.04, 10.35], [9.9, 1.75, 7.55], [4.63, 0.29, 8.47], [0.47, 7.4, 3.51], [2.2, 11.02, 10.55], [8.6, 10.72, 0.98], [0.05, 4.23, 8.74], [2.17, 6.62, 1.51], [7.21, 9.06, 10.19], [3.77, 6.03, 5.62], [1.6, 6.16, 7.06], [1.27, 10.32, 4.5], [6.48, 3.37, 4.46], [4.6, 10.32, 0.04], [10.07, 6.97, 5.76], [5.7, 3.7, 8.59], [10.46, 4.93, 3.53], [4.04, 3.47, 5.99], [4.01, 10.33, 3.77], [2.43, 9.25, 8.49], [10.79, 10.81, 10.56], [6.71, 10.16, 7.81], [0.64, 8.58, 6.93], [6.52, 5.06, 6.78], [0.61, 1.74, 9.56], [5.43, 7.81, 6.66], [6.04, 0.23, 2.69], [8.44, 0.35, 9.31], [11.05, 0.66, 1.68], [9.13, 11.1, 3.64], [4.39, 7.43, 0.31], [6.88, 4.28, 10.65], [9.49, 3.43, 5.38], [9.01, 8.44, 3.54], [3.44, 2.5, 10.06], [8.64, 3.4, 9.11], [0.99, 9.0, 1.4], [2.57, 3.86, 7.92], [4.85, 8.83, 9.3], [3.01, 0.28, 5.92], [10.7, 6.81, 1.29], [10.45, 4.64, 11.21], [5.39, 2.68, 1.21], [4.12, 1.85, 3.76], [3.1, 8.58, 5.89], [7.77, 2.15, 2.88], [5.02, 7.9, 4.14], [0.52, 3.69, 6.33], [8.32, 4.4, 1.75], [9.44, 9.65, 5.85], [0.76, 11.16, 7.42], [10.1, 2.6, 3.08], [10.73, 7.14, 8.61], [8.65, 5.88, 10.05], [9.91, 9.78, 8.52], [6.3, 6.6, 9.12], [8.2, 5.75, 4.04], [8.84, 5.17, 7.48], [6.28, 8.87, 1.81], [2.35, 0.22, 2.08], [1.82, 4.53, 10.81], [8.16, 7.8, 7.65], [8.99, 2.09, 0.46], [4.32, 4.81, 11.1], [7.07, 9.83, 4.69], [1.25, 1.86, 4.17], [6.15, 1.5, 10.12], [1.76, 4.5, 4.39], [6.71, 1.83, 6.99]], "Si": [[4.28, 7.55, 5.53], [8.69, 9.78, 4.42], [0.84, 7.43, 1.94]], "Ta": [[2.68, 0.58, 4.0], [8.76, 3.86, 11.15], [1.72, 3.29, 9.45], [1.86, 10.01, 6.19], [10.71, 0.46, 8.64], [2.47, 4.71, 6.15], [7.29, 5.01, 8.72], [8.98, 10.0, 10.53], [6.4, 8.27, 8.15], [3.66, 10.36, 9.5], [9.88, 6.79, 3.98], [2.98, 6.12, 11.02], [0.17, 3.4, 4.44], [1.54, 7.44, 8.43], [5.79, 2.03, 2.88], [5.84, 3.45, 6.31], [1.11, 10.77, 0.86], [10.37, 6.52, 10.58], [9.27, 1.03, 2.1], [8.55, 3.94, 3.6], [5.67, 9.58, 3.46], [5.16, 3.17, 10.49], [9.9, 8.36, 7.2], [9.98, 3.69, 7.49], [6.69, 0.7, 8.5], [5.6, 8.77, 0.06]]}}, "density": {"method": "The volume that VASP's r²SCAN+rVV10 gave after the learned potential's quench.", "known_error": "It was 4% from the measured density (root mean square) in 45 oxide glasses and dense films.", "g_per_cm3": 6.97}, "thermal_conductivity": {"method": "Calculated by the harmonic theory of Allen and Feldman, in r²SCAN+rVV10 without spin, by our plane-wave PAW DFT code. That relaxed the cell's atoms again at its volume, to 0.003 eV/Å, and found its force constants by perturbation theory, at 500 eV and Γ. They were interpolated to 4×4×4 wavevectors, with the long-ranged forces of the Born charges. A mode's diffusivity sums its couplings to the others by the heat flux, and we gave that sum's delta function a Gaussian's standard deviation of 1.2 meV, which is four spacings of the lower half of the modes. The modes have Bose–Einstein statistics, and the structure is frozen at every temperature. Anharmonicity, the long free paths of sound waves, any electrons' heat and a film's interfaces are left out.", "known_error": "It usually reads low, and it failed its check on films. For about 55 bulk oxide glasses at room temperature, it gave a median 0.8 of the measured value, and 0.65 to 1.1 for eight in ten. About a quarter of those were measured as diffusivities, which we multiplied by our own heat capacities. For 19 oxide and nitride films the median was 0.8 too, but that range was 0.5 to 1.6, and it predicted the changes between one laboratory's films no better than assuming none. In–Zn and In–Ga–Zn oxides read 0.45 to 0.75, and no oxide of Hf or Zr could be checked. Other temperatures are nearly unchecked, and the cold values can be much lower still, as Si₃N₄'s was at 100 K.", "at_300_k_w_per_m_k": 0.674, "along_x_y_and_z_at_300_k_w_per_m_k": [0.72, 0.718, 0.584], "by_temperature_w_per_m_k": {"100 K": 0.345, "150 K": 0.466, "200 K": 0.555, "250 K": 0.623, "300 K": 0.674, "400 K": 0.744, "500 K": 0.785, "600 K": 0.812}}, "dielectric_response": {"method": "Perturbation theory in r²SCAN+rVV10 by our DFT code, on a shifted 2×2×2 mesh, with the ions' part from the harmonic modes at Γ. One soft mode can dominate that part in a cell.", "known_error": "These weren't themselves checked against measurements. In 356 oxide cells both constants were a median 2% above those of a method in VASP, whose static constant erred by about 25% against measured oxides. That one was 1.6 to 1.8 times too high for five of nine films with much La or Zr, and only 0.4 to 0.6 of the four highest measured constants, those of Nb₂O₅, SrTa₂O₆, LaLuO₃ and a bismuth borate.", "electronic_dielectric_constant": 4.05, "static_dielectric_constant": 17.3, "mean_born_charges_e": {"O": -2.42, "Si": 4.27, "Ta": 6.13}}, "run_times": ["r²SCAN+rVV10 relaxation, perturbation theory with a field and Allen–Feldman sums in our DFT code (100 atoms): 614 s on 16 vCPUs (AMD EPYC)."]}